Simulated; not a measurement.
{"formula": "KPtUS3", "space_group": "Cmcm", "property": "band gap", "method": {"name": "HSE06, without phonons or spin–orbit coupling", "program": "dft", "known_error": "We have no test on such magnets, and in our tests on four magnetic dioxides of actinides HSE06 missed the measured gap by 0.3 eV on average."}, "notes": ["Whether the gap is direct is judged in the zone of the magnetic cell, which is twice as large as the crystal's primitive cell and folds its bands.", "HSE06 with spin–orbit coupling isn't set up here for magnets.", "Spin–orbit coupling, which is left out, splits a partly filled f shell, and may change this gap markedly.", "The remaining notes are on the crystal's structure and ground state.", "A partly filled 5f shell has several states in r²SCAN, and a calculation can end in one that is up to 0.1 eV per atom above the lowest, with another gap and another ranking of the magnetic orders.", "The ground state's moments on uranium are the spins alone, without the orbital moments that spin–orbit coupling brings. The real moments on uranium, and their order, may be quite different, or they may vanish.", "r²SCAN puts the filled 5f levels of uranium too high and the empty ones too low, which can close a gap.", "r²SCAN can give a metal moments that are too large, or that the real one lacks, and can choose the wrong order."], "caution": "Some of these results are doubtful; see the notes after them.", "structure": {"cell": {"a": 3.908, "b": 14.187, "c": 10.222}, "sites": [["K", "4c", 0, 0.2539, 0.25], ["Pt", "4c", 0, 0.533, 0.25], ["U", "4a", 0, 0, 0], ["S", "4c", 0, 0.9361, 0.25], ["S", "8f", 0, 0.3725, 0.553]], "relaxed_in": "r²SCAN", "starting_structure": "a calculated one from the Open Quantum Materials Database"}, "values": {"band_gap_eV": 0.45, "gap_type": "indirect", "least_direct_gap_eV": 0.66, "band_gap_with_spin_orbit_eV": null}, "ground_state": {"method": "r²SCAN", "program": "dft", "energy_above_hull_meV_per_atom": 51, "band_gap_eV": 0.0, "band_gap_with_spin_orbit_eV": 0.0, "magnetic_order": "antiferromagnetic", "kind_of_order_is_decided_in_this_method": false}, "notes_on_the_results": {"notes": ["HSE06's state is the lower of two that were found with the d or f orbitals filled differently, by 6 meV per atom.", "HSE06 can hold up moments and open a false gap in a compound of a 4d or 5d metal that is really a metal, as many ruthenates and molybdates are.", "The remaining notes are on the crystal's structure and ground state.", "The magnetic order is undecided, since the lowest states are too close to rank with confidence."]}, "run_times": {"this_property": ["HSE06 single point with band energies, 4 runs (24 atoms, 32 k-points, bands at 7 k-points, spin-polarised): 19 to 52 min each on 32 vCPUs (AMD EPYC), summing to 2.1 h.", "PBEsol+U single point, 3 runs (24 atoms, 6 k-points, spin-polarised): 60 s to 2.1 min each on 4 vCPUs (Intel Xeon), summing to 4.2 min.", "PBEsol+U search for the lowest filling of the orbitals (24 atoms, 6 k-points, spin-polarised, light settings): 6.7 min on 4 vCPUs (Intel Xeon).", "HSE06 single point with band energies, with its SCF unconverged, 2 runs (24 atoms, 32 k-points, bands at 7 k-points, spin-polarised): 3.6 to 9.5 min each on 32 vCPUs.", "Together these used 74 vCPU-hours."]}}